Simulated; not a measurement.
{"formula": "Li2VO(P2O7)", "space_group": "P2_1/c", "property": "electric field gradients and quadrupole couplings", "method": {"name": "r²SCAN+U (U = 1 eV on V)", "program": "dft", "known_error": "In our tests on 74 crystals, none a known magnet or with a U, 83 quadrupole couplings lay typically 10% from the measured ones, but small ones can be far off, and in four salts with nearly degenerate d orbitals Fe's Mössbauer splittings were mostly 1.6 to 3 times too large."}, "notes": ["The gradients are for atoms at rest. Vzz is the tensor's principal value of largest size. A coupling is the size of eQVzz/h, for the isotope's tabulated quadrupole moment Q (Stone, IAEA, INDC(NDS)-0833, 2021). A site's number counts its element's sites in the structure's order.", "The gradients are those of the magnetic state, whose order, uneven filling of the orbitals or slight distortion can give a site a gradient or an asymmetry that the structure's symmetry forbids. Where it makes a site's atoms differ, the largest is given. An NQR line leaves out the hyperfine field of that order, which would split it.", "The remaining notes are on the crystal's structure and ground state.", "r²SCAN+U can choose the wrong magnetic order, or give one to a crystal that really has none.", "A U can give moments to a compound with one d electron that really has none, as it does the metal SrVO₃, and VO₂, whose ions really pair."], "caution": "Some of these results are doubtful; see the notes after them.", "values": {"sites": {"Li1": {"Vzz_1e21_V_per_m2": 0.188, "asymmetry": 0.16, "isotope": "7Li", "quadrupole_coupling_size_MHz": 0.182, "highest_NQR_line_MHz": 0.092}, "Li2": {"Vzz_1e21_V_per_m2": 0.162, "asymmetry": 0.88, "isotope": "7Li", "quadrupole_coupling_size_MHz": 0.157, "highest_NQR_line_MHz": 0.088}, "V": {"Vzz_1e21_V_per_m2": 3.49, "asymmetry": 0.28, "Vzz_axis": "towards a neighbouring O", "isotope": "51V", "quadrupole_coupling_size_MHz": 4.39, "highest_NQR_line_MHz": 0.933}, "P1": {"Vzz_1e21_V_per_m2": 6.97, "asymmetry": 0.28}, "P2": {"Vzz_1e21_V_per_m2": 5.53, "asymmetry": 0.29}, "O1": {"Vzz_1e21_V_per_m2": 9.64, "asymmetry": 0.14, "isotope": "17O", "quadrupole_coupling_size_MHz": 5.97, "highest_NQR_line_MHz": 1.78}, "O2": {"Vzz_1e21_V_per_m2": 8.92, "asymmetry": 0.49, "isotope": "17O", "quadrupole_coupling_size_MHz": 5.52, "highest_NQR_line_MHz": 1.59}, "O3": {"Vzz_1e21_V_per_m2": 8.74, "asymmetry": 0.37, "isotope": "17O", "quadrupole_coupling_size_MHz": 5.41, "highest_NQR_line_MHz": 1.58}, "O4": {"Vzz_1e21_V_per_m2": 8.03, "asymmetry": 0.18, "isotope": "17O", "quadrupole_coupling_size_MHz": 4.97, "highest_NQR_line_MHz": 1.48}, "O5": {"Vzz_1e21_V_per_m2": 9.41, "asymmetry": 0.32, "isotope": "17O", "quadrupole_coupling_size_MHz": 5.82, "highest_NQR_line_MHz": 1.71}, "O6": {"Vzz_1e21_V_per_m2": 12.4, "asymmetry": 0.59, "isotope": "17O", "quadrupole_coupling_size_MHz": 7.67, "highest_NQR_line_MHz": 2.17}, "O7": {"Vzz_1e21_V_per_m2": -1.59, "asymmetry": 0.09, "isotope": "17O", "quadrupole_coupling_size_MHz": 0.981, "highest_NQR_line_MHz": 0.294}, "O8": {"Vzz_1e21_V_per_m2": 9.31, "asymmetry": 0.59, "isotope": "17O", "quadrupole_coupling_size_MHz": 5.76, "highest_NQR_line_MHz": 1.63}}}, "structure": {"cell": {"a": 7.442, "b": 12.5, "c": 6.177, "beta": 97.9}, "sites": [["Li", "4e", 0.0571, 0.1142, 0.4581], ["Li", "4e", 0.4038, 0.2429, 0.2997], ["V", "4e", 0.2745, 0.581, 0.7527], ["P", "4e", 0.1371, 0.1426, 0.9661], ["P", "4e", 0.3299, 0.5247, 0.2624], ["O", "4e", 0.0278, 0.6428, 0.7108], ["O", "4e", 0.1209, 0.0734, 0.1625], ["O", "4e", 0.1993, 0.5366, 0.0479], ["O", "4e", 0.2135, 0.2466, 0.5171], ["O", "4e", 0.278, 0.5992, 0.436], ["O", "4e", 0.3001, 0.0944, 0.8433], ["O", "4e", 0.4006, 0.6814, 0.8382], ["O", "4e", 0.4733, 0.0322, 0.2715]], "relaxed_in": "r²SCAN+U (U = 1 eV on V)", "starting_structure": "a calculated one from the Materials Project"}, "ground_state": {"method": "r²SCAN+U", "program": "dft", "energy_above_hull_meV_per_atom": 33, "magnetic_order": "antiferromagnetic"}, "notes_on_the_results": {"notes": ["By Löwdin's projections, V's d orbitals hold 3.18 electrons, and dxy + dx²−y² − (dxz + dyz)/2 − dz² is +0.29, with z along the axis of Vzz. These counts move charge from anions to cations, so they compare only between sites with like neighbours, and to about 0.03 electron. A positive imbalance makes Vzz more positive, but uneven p orbitals, which aren't counted, often outweigh it.", "Where the asymmetry is near 1, Vzz's sign and axis say little.", "The remaining notes are on the crystal's structure and ground state.", "The electrons with a U may settle in several states, and this is the lowest that a search found in this cell."]}, "run_times": {"this_property": ["r²SCAN+U single point with electric field gradients (52 atoms, 72 k-points, spin-polarised): 2.6 min on 16 vCPUs (AMD EPYC).", "r²SCAN+U single point (52 atoms, 72 k-points, spin-polarised): 2.2 min on 16 vCPUs (AMD EPYC).", "Together these used 78 vCPU-minutes."]}}